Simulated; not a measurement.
{"formula": "Ba3Zr2Se7", "space_group": "I4/mmm", "property": "surface energy and band edges", "of": {"face": "(1 0 3)", "terminations": ["half a plane of Se, with ZrSe at 0.38 Å beneath it as cut", "half a plane of Se, with Ba at 0.77 Å beneath it as cut"]}, "method": {"name": "r²SCAN+rVV10 on a slab", "program": "dft"}, "notes": ["The cut leaves half of one plane on each side, and a face that ends in a whole plane can have very different values.", "The cut breaks 16.2 Ba–Se (3.20 to 3.72 Å) and 3.7 Zr–Se (2.61 to 2.70 Å) bonds per nm², for the two new faces together.", "The slab's two sides differ, so its energy and stress are their means, and any pair of numbers is in the order of the terminations.", "The slab is bare and stoichiometric. A learned potential (PET-OMat) chose its cut and starting positions, from which r²SCAN+rVV10 relaxed it, with its middle held."], "caution": "Some of these results are doubtful; see the notes after them.", "values": {"mean_surface_energy_J_per_m2": null, "ionisation_energy_eV": null, "electron_affinity_eV": null}, "structure": {"cell": {"a": 5.209, "c": 26.641}, "sites": [["Ba", "2a", 0, 0, 0], ["Ba", "4e", 0, 0, 0.18], ["Zr", "4e", 0, 0, 0.3987], ["Se", "2b", 0, 0, 0.5], ["Se", "4e", 0, 0, 0.3], ["Se", "8g", 0, 0.5, 0.096]], "relaxed_in": "r²SCAN+rVV10", "starting_structure": "a calculated one from the Alexandria database", "slab": {"atoms": 120, "thickness_A": 22.5, "surface_cell": {"a": 10.42, "b": 15.66, "gamma": 99.6}}}, "ground_state": {"method": "r²SCAN+rVV10", "program": "dft", "energy_above_hull_meV_per_atom": 55, "magnetic_order": "none"}, "notes_on_the_results": {"notes": ["More than 3.5 Å below the face, neighbouring atoms move 1.4 Å against each other as the slab relaxes, so it may no longer be a piece of this crystal. So its figures are unreliable, and none is given as a value.", "The remaining notes are on the crystal's structure and ground state.", "In r²SCAN+rVV10, a gap as narrow as this crystal's is often half the real one, or less."], "on_the_method": {"known_error": "None applies, since it gives no value."}}, "run_times": {"this_property": ["The learned potential PET-OMat, first guess at the structure, which DFT may not use (12 atoms): 7 s on 4 vCPUs (AMD EPYC).", "The learned potential PET-OMat, screening and relaxations of candidate slabs, 3 runs (at most 128 atoms): from 83 s (1 face) to 7.3 min (14 faces) on 16 vCPUs, summing to 11 min.", "r²SCAN+rVV10 relaxation in a fixed cell, 6 runs (cell with vacuum): from 8 s (12 atoms, 25 k-points, 5 steps) to 13 min (120 atoms, 6 k-points, 11 steps) on 16 vCPUs (Intel Xeon), summing to 21 min.", "r²SCAN+rVV10 single point, 4 runs (12 atoms): from 12 s (16 k-points, cell with vacuum) to 37 s (96 k-points) on 4 vCPUs (Intel Xeon), summing to 93 s.", "r²SCAN+rVV10 single point, 14 runs: from 15 s (24 atoms, 36 k-points, cell with vacuum) to 21 min (120 atoms, 24 k-points, cell with vacuum) on 16 vCPUs (Intel Xeon), summing to 48 min.", "r²SCAN+rVV10 single point with band energies, 3 runs (cell with vacuum): from 35 s (24 atoms, 36 k-points, bands at 17 k-points) to 18 min (120 atoms, 6 k-points, bands at 14 k-points) on 16 vCPUs (Intel Xeon), summing to 24 min.", "r²SCAN+rVV10 single point with band energies, 2 runs (12 atoms, bands at 1 k-point): 11 s (49 k-points) and 13 s (64 k-points) on 4 vCPUs (Intel Xeon).", "HSE06 single point with band energies (12 atoms, 49 k-points, bands at 3 k-points): 33 s on 16 vCPUs (Intel Xeon).", "HSE06 single point, 2 runs (cell with vacuum): 16 s (12 atoms, 16 k-points) and 4.4 min (48 atoms, 4 k-points) on 16 vCPUs (Intel Xeon).", "Together these used 29 vCPU-hours.", "These runs were for 4 cuts of its faces together."]}}